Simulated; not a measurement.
{"formula": "Nb2BeGe", "space_group": "P2_1/m", "property": "plasma frequency and Fermi velocity", "method": {"name": "r²SCAN", "program": "The DFT code and BoltzTraP2 26.3.1", "known_error": "In our tests on 28 metals, its plasma frequencies missed the measured ones by 13% in the median and were mostly too high, most of all in the magnets Fe and FeSn, at 1.7 and 2.6 times the measured."}, "notes": ["BoltzTraP2 interpolated the bands from 3472 irreducible k-points. The sums over the Fermi surface are at 300 K, without spin–orbit coupling. The plasma frequency is Drude's, unscreened. All electrons are taken to have one mean free path λ, which isn't calculated. Correlations that make electrons heavier are left out."], "structure": {"cell": {"a": 5.068, "b": 3.537, "c": 7.003, "beta": 110.36}, "sites": [["Nb", "2e", 0.1883, 0.25, 0.4283], ["Nb", "2e", 0.1992, 0.25, 0.9184], ["Be", "2e", 0.6546, 0.25, 0.2888], ["Ge", "2e", 0.6382, 0.25, 0.7827]], "relaxed_in": "r²SCAN", "starting_structure": "a calculated one from the Open Quantum Materials Database"}, "values": {"plasma_frequency_eV": 3.5, "rms_fermi_velocity_1e5_m_per_s": 5.54, "resistivity_times_mean_free_path_1e-16_ohm_m2": 23.0, "lowest_plasma_frequency_eV": 3.1, "highest_plasma_frequency_eV": 3.77, "resistivity_times_mean_free_path_along_best_axis_1e-16_ohm_m2": 21.3, "resistivity_times_mean_free_path_along_worst_axis_1e-16_ohm_m2": 27.2}, "ground_state": {"method": "r²SCAN", "program": "dft", "energy_above_hull_meV_per_atom": 0, "magnetic_order": "none"}, "notes_on_the_results": {"notes": ["The plasma frequency is 3.77 eV normal to the bc plane, 3.60 along b and 3.10 along c, with a root mean square of 3.50. On their own k-mesh, these sums have 0.23 states per eV and atom at the Fermi level.", "The resistivity times λ is 21.3 × 10⁻¹⁶ Ω m² along b, 21.5 normal to the bc plane and 27.2 along c, with a harmonic mean of 23.0."]}, "run_times": {"this_property": ["r²SCAN single point with band energies, 8 runs (8 atoms, 378 k-points): from 12 s (bands at 180 k-points) to 68 s (bands at 1,736 k-points) on 16 vCPUs (Intel Xeon), summing to 3.7 min.", "BoltzTraP2, band interpolation and Boltzmann transport, 3 runs (8 atoms): from 5 s (5 bands, 180 irreducible k-points) to 11 s (6 bands, 1,278 irreducible k-points) on 4 vCPUs (Intel Xeon), summing to 21 s.", "BoltzTraP2, band interpolation and Boltzmann transport (8 atoms, 6 bands, 3,472 irreducible k-points): 25 s on 32 vCPUs (AMD EPYC).", "Together these used 73 vCPU-minutes."]}}